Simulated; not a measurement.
{"formula": "NbN", "space_group": "I4_1md", "property": "refractive index and optical absorption", "method": {"name": "r²SCAN by independent particles, moved to HSE06's gap, without excitons, local fields, phonons or spin–orbit coupling", "program": "dft", "known_error": "In our tests on 54 crystals with direct gaps over 1.2 eV, it missed the refractive index measured below the gap by 3% on average, while Abbe numbers were about a quarter too high, and absorption near the edge was often only half the measured."}, "notes": ["Coordinates of k are in the reciprocal axes of the conventional cell."], "caution": "The crystal's structure or ground state is in some doubt; see the notes after the results.", "values": {"refractive_index_at_long_wavelengths": 4.43, "electronic_permittivity": 19.6, "refractive_index_at_589_nm": 5.87, "refractive_index_at_589_nm_by_polarisation": {"across c": 5.98, "along c": 5.66}, "birefringence_at_long_wavelengths": 0.216, "birefringence_at_589_nm": 0.319, "abbe_number": null, "onset_of_direct_absorption_at_1_per_μm_eV": 1.2, "onset_above_band_gap_eV": 0.36, "onset_of_direct_absorption_at_10_per_μm_eV": 1.59, "direct_absorption_at_589_nm_per_μm": 40, "efficiency_of_an_ideal_solar_cell_0.5_μm_thick_by_direct_absorption_percent": 19.8}, "structure": {"cell": {"a": 2.904, "c": 10.308}, "sites": [["Nb", "4a", 0, 0, 0], ["N", "4a", 0, 0, 0.4184]], "relaxed_in": "r²SCAN", "starting_structure": "a calculated one from the Alexandria database"}, "ground_state": {"method": "r²SCAN", "program": "dft", "energy_above_hull_meV_per_atom": 40, "magnetic_order": "none"}, "notes_on_the_results": {"notes": ["Every transition is moved up by 0.34 eV, which makes the least direct gap 1.20 eV, as in HSE06. The band gap in HSE06 is 0.84 eV, and without phonons nothing is absorbed between the two.", "The transition across r²SCAN's least direct gap, at a point near k = (0.33, 0, 1), is allowed: its Kane energy 2|p|²/m is 1.68 eV, as a mean over polarisations (2.5 across c and 0.00 along c).", "Some polarisation reaches 1 per μm at 1.20 eV, and at 1.45 eV all of them do, a spread of 0.26 eV. By axis, it is first reached at 1.20 eV across c and 1.45 eV along c.", "Up to 8 eV, the mean ε₂, smoothed, has peaks of 29 at 2.4 eV, 15 at 4.9 eV and 16 at 5.6 eV.", "Light of 589 nm lies above the direct gap, so the index there is the real part of a complex one, which we haven't tested and which can change fast with the wavelength. The mean index doesn't rise from 656 nm to 486, where it is 5.68 and 3.85, so it has no Abbe number.", "Sunlight (AM1.5G) offers 52.5 mA/cm² above the band gap of 0.84 eV, of which a film 500 nm thick on a mirror, with no reflection at its front, absorbs 39.3 by direct transitions. With only the radiative loss of a perfect absorber with that gap, a film's efficiency would be 19.8%. With so indirect a gap a real film also absorbs with a phonon's help, as silicon does, and could be far more efficient.", "The onsets share the error of HSE06's gap. In our tests on 27 semiconductors to which it gave under 1 eV, HSE06 missed the measured gap by 0.2 eV on average.", "The remaining notes are on the crystal's structure and ground state.", "The crystal lies 40 meV per atom above another structure of this formula, one built by analogy with a form of TaN, in space group P-62m.", "Another structure of this formula, one from the Materials Project in space group P-6m2, lies 34 meV per atom below the crystal.", "At its size, the gap in r²SCAN is typically 20 to 40% too narrow, by our tests, and can be under half the real one."]}, "run_times": {"this_property": ["HSE06 single point with band energies (4 atoms, 486 k-points, bands at 6 k-points): 12 s on 16 vCPUs (AMD EPYC).", "HSE06 single point (4 atoms, 486 k-points): 11 s on 16 vCPUs (AMD EPYC).", "r²SCAN single point with independent-particle optics, 2 runs (4 atoms, 800 k-points): 7 s (1 k-point for the optics, 16 empty bands) and 90 s (22 empty bands) on 4 vCPUs (AMD EPYC).", "Together these used 13 vCPU-minutes."]}}